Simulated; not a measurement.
{"formula": "Cu4Zn", "space_group": "I4/m", "property": "optical response and colour of a metal", "method": {"name": "r²SCAN", "program": "dft", "known_error": "In our tests on 21 metals, its reflectance near 633 nm missed the measured one by 4 percentage points in the median, but by 19 to 28 in copper, TiN and AuAl₂, and in an earlier test by 38 in VN."}, "notes": ["The spectrum is that of independent particles, without local fields or spin–orbit coupling. The free electrons' damping isn't calculated, but taken as 0.1 eV. The transitions between bands are smeared by 0.1 eV, and their lifetimes, which would smooth peaks and dips, are left out.", "A reflectance is a flat surface's at normal incidence, and the colour is that of its mirror reflection in daylight. They and ε are means over polarisations. The film is free-standing and has that mean ε, and the sunlight is AM1.5G. The sphere is far smaller than the wavelength, and a value for a range is a mean over photon energy.", "r²SCAN puts the filled d bands of Cu too high, so any transitions from them begin too low, in a true metal by some tenths of an eV.", "The lowest plasmon is taken as the first energy at which ε₁ rises through zero with an ε₂ under 2, or under 5 if that zero is sharp. The strongest peak of energy loss can lie far higher. Over 8 eV ε₁ often grazes zero, so the plasmon can be many eV wide, and another zero could have counted. Its energy hasn't been tested against measurement."], "structure": {"cell": {"a": 5.696, "c": 3.642}, "sites": [["Cu", "8h", 0.1983, 0.4005, 0], ["Zn", "2a", 0, 0, 0]], "relaxed_in": "r²SCAN", "starting_structure": "a calculated one from the Alexandria database"}, "values": {"unscreened_plasma_energy_of_free_electrons_eV": 9.53, "polarisation_of_plasmon_and_onset": "none, as they are those of the mean ε", "lowest_plasmon_eV": 10.51, "interband_onset_eV": null, "reflectance_percent": {"450 nm": 54, "550 nm": 71, "633 nm": 92, "650 nm": 94}, "permittivity_at_633_nm": {"ε1": -14, "ε2": 2.4}, "interband_ε2": {"0.5 eV": 3.9, "0.75 eV": 1.1, "1 eV": 0.53, "1.25 eV": 0.32, "1.5 eV": 0.23, "2 eV": 1.6, "3 eV": 5.6, "5 eV": 6.4}, "plasmonic_quality_−ε1/ε2_at_633_nm": 5.8, "colour_CIELAB": {"L*": 89, "a*": 7, "b*": 17, "C*": 18}, "sunlight_absorbed_by_an_opaque_piece_percent": 16, "daylight_through_a_10_nm_film_percent": 52, "width_of_hyperbolic_range_eV": 0.0, "absorption_of_a_small_sphere_in_water_um2_per_um3": {"400 to 700 nm": 32, "700 to 1350 nm": 0.44}, "mean_interband_ε2_from_800_to_2500_nm": 0.88}, "ground_state": {"method": "r²SCAN", "program": "dft", "energy_above_hull_meV_per_atom": 3, "magnetic_order": "none"}, "notes_on_the_results": {"notes": ["With the transitions between bands, the lowest plasmon lies at 10.51 eV, where the mean ε₁ rises through zero and ε₂, with the free electrons' part, is 1.7.", "Up to 8 eV, the mean ε₂ of the transitions between bands has a local peak of 8.1 at 3.6 eV. It is already over 1 at 0.3 eV, the lowest energy that is looked at, so no onset is given. But it falls under 1 higher up. Counting only energies below 5 eV, it stays there longest from 0.79 eV, and that stretch ends at 1.94 eV. A clear window, in which it stays under 1 just above the plasmon, is looked for only where the plasmon lies under 5 eV.", "Between 0.5 and 5 eV, a small sphere of it in water absorbs with its most prominent peak at 3.08 eV, where its cross-section for each volume is 55 μm² per μm³ and ε is −2.5 + 5.8i. By 5 eV that cross-section has risen further, to 82. The sphere's plasmon needs ε₁ near −3.5 and a small ε₂."]}, "run_times": {"this_property": ["r²SCAN single point with independent-particle optics (5 atoms, 1,215 k-points, 66 bands, k·p interpolation between the k-points): 81 s on 4 vCPUs (AMD EPYC)."]}}